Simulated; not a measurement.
{"formula": "BiIn2S4", "space_group": "Imma", "property": "core-level binding energy in X-ray photoemission", "of": {"line": "In 3d5/2"}, "method": {"name": "HSE06 without the valence electrons' spin–orbit coupling, with a core electron lifted to the Fermi level on one atom in a supercell of 56 atoms, and the valence electrons relaxed (ΔSCF)", "program": "dft", "known_error": "In our tests without moments, this calculation in HSE06 put 15 measured lines of elements past Ti too low by 0.4 to 2.8 eV, so only differences between one element's crystals should be set against measurements."}, "notes": ["The sites of In are numbered as the structure lists them, and a value without a site is the mean over its atoms.", "The energies are the calculation's own, with no measured line to set their scale. In the supercell, the DFT code's search for a lower state of the electrons was off. Satellites, vibrations and surfaces are left out.", "The remaining notes are on the crystal's structure and ground state.", "Another structure of this formula, one built by analogy with a form of BiGa₂S₄, in space group P4/nnc, lies 79 meV per atom below the crystal."], "structure": {"cell": {"a": 7.875, "b": 8.095, "c": 11.25}, "sites": [["Bi", "4a", 0, 0, 0], ["In", "4c", 0.25, 0.25, 0.25], ["In", "4e", 0, 0.25, 0.6342], ["S", "8h", 0, 0.024, 0.2501], ["S", "8i", 0.2487, 0.25, 0.0102]], "relaxed_in": "r²SCAN+rVV10", "starting_structure": "a calculated one from the Alexandria database"}, "values": {"binding_energy_from_the_fermi_level_eV": 442.01, "binding_energy_from_the_fermi_level_by_site_eV": {"In1": 441.96, "In2": 442.05}, "counted_from": "the Fermi level"}, "ground_state": {"method": "r²SCAN+rVV10", "program": "dft", "energy_above_hull_meV_per_atom": 120, "magnetic_order": "none"}, "notes_on_the_results": {"notes": ["The same calculation in plain r²SCAN gives a mean of 444.40 eV. Part of that difference is the core's own, and alike in all of the element's crystals.", "The remaining notes are on the crystal's structure and ground state.", "Spin–orbit coupling takes the ground state's density of states at the Fermi level from 0.25 to 0.30 per eV per atom."]}, "run_times": {"this_property": ["HSE06 single point (14 atoms, 4×4×4 k-mesh): 34 s on 16 vCPUs (Intel Xeon).", "HSE06 ΔSCF core-level binding energy from a ground state and a spin-polarised core-hole run, 2 runs (56 atoms, 16 k-points): 44 to 60 min each on 32 vCPUs (Intel Xeon).", "r²SCAN+rVV10 single point (14 atoms, 4×4×4 k-mesh): 12 s on 4 vCPUs (Intel Xeon).", "r²SCAN single point (14 atoms, 4×4×4 k-mesh): 15 s on 4 vCPUs (Intel Xeon).", "r²SCAN ΔSCF core-level binding energy from a ground state and a spin-polarised core-hole run, 2 runs (56 atoms, 16 k-points): 2.3 to 2.4 min each on 16 vCPUs (Intel Xeon).", "Together these used 57 vCPU-hours."]}}